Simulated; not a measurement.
{"formula": "Y2Sc4Te9", "space_group": "P-3c1", "property": "effective masses", "method": {"name": "r²SCAN+rVV10 without spin–orbit coupling or phonons, as the bare bands' conductivity masses, averaged over each edge's carriers at 300 K", "program": "The DFT code and BoltzTraP2 26.3.1", "known_error": "In our tests against HSE06 with spin–orbit coupling, r²SCAN's mean masses were 8% off for the electrons of 12 semiconductors and 13% off for the holes of nine, which were mostly too light."}, "notes": ["A carrier's mass is the harmonic mean over directions.", "The distance to the next band is the least at one k-point, among the states within 0.1 eV of the edge.", "Spin–orbit coupling on its heavy atoms can change the masses markedly.", "The remaining notes are on the crystal's structure and ground state.", "Without spin–orbit coupling, a narrow gap in r²SCAN+rVV10 of a compound of Sb, Te, Hg or Tl can be too wide as well as too narrow.", "With spin–orbit coupling a gap in r²SCAN+rVV10 is usually too narrow, so it needn't be nearer the real one than the gap without."], "caution": "Some of these results are doubtful; see the notes after them.", "values": {"electron_mass_mₑ": 1.7, "electron_masses_by_direction_mₑ": {"in the ab plane": 1.4, "along c": 2.5}, "electron_density_of_states_mass_mₑ": 5.9, "effective_density_of_conduction_states_at_300_K_per_cm3": 3.6e+20, "conduction_bottom_at": "M", "distance_to_the_next_conduction_band_eV": 0.0, "hole_mass_mₑ": 0.27, "hole_masses_by_direction_mₑ": {"in the ab plane": 0.44, "along c": 0.15}, "hole_density_of_states_mass_mₑ": 0.29, "effective_density_of_valence_states_at_300_K_per_cm3": 3.9e+18, "valence_top_at": "Γ", "distance_to_the_next_valence_band_eV": 0.08}, "structure": {"cell": {"a": 7.372, "c": 20.285}, "sites": [["Y", "4c", 0, 0, 0.1568], ["Sc", "4d", "1/3", "2/3", 0.0065], ["Sc", "4d", "1/3", "2/3", 0.3267], ["Te", "6f", 0.3308, 0, 0.25], ["Te", "12g", 0.014, 0.361, 0.9178]], "relaxed_in": "r²SCAN+rVV10", "starting_structure": "a calculated one from the Alexandria database"}, "ground_state": {"method": "r²SCAN+rVV10", "program": "dft", "energy_above_hull_meV_per_atom": 52, "magnetic_order": "none"}, "notes_on_the_results": {"notes": ["The conduction band comes within 0.02 eV of its bottom at Γ too.", "HSE06 puts a band edge in another valley, so the masses may differ from these.", "The remaining notes are on the crystal's structure and ground state.", "The ground state's band edges weren't searched for again with spin–orbit coupling, so its gap with that may be too wide."]}, "run_times": {"this_property": ["r²SCAN+rVV10 single point with band energies, 6 runs (30 atoms, 36 k-points): from 20 s (bands at 14 k-points) to 3.8 min (bands at 320 k-points) on 16 vCPUs (Intel Xeon), summing to 15 min.", "BoltzTraP2, band interpolation and Boltzmann transport (30 atoms, 14 bands, 572 irreducible k-points): 7 s on 4 vCPUs (AMD EPYC).", "Together these used 4.0 vCPU-hours."]}}